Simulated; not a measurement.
{"formula": "MnCmTeO6", "space_group": "C2/c", "property": "magnetic ordering temperature, exchange couplings and magnons", "method": {"name": "r²SCAN+U (U = 1.7 eV on Mn) fit to collinear orders' energies, with a classical Monte Carlo", "program": "The DFT code and UppASD 6.0.2", "known_error": "On oxides and fluorides with a U it was mostly too low, and came within a quarter of the measured ordering temperature for 7 of 9 in our first test but only 1 of 11 in a second, where it gave 0.1 to 2 times the measured one, and it was far too high for a ferromagnetic iodide."}, "notes": ["These values belong to the calculated collinear order, which may well not be the real one, and another order would have others.", "The couplings are from the energies of collinear orders, with the relaxed crystal held. 57 runs were made, in cells of up to 72 atoms. The k-meshes have 12 to 24 points.", "The Curie–Weiss temperature is much rougher than an ordering temperature, and can have the wrong sign where couplings compete.", "With a U the couplings and magnons may still be too strong. Classical spins order too low, which can hide that in the temperature.", "The remaining notes are on the crystal's structure and ground state.", "Nearly all the compounds of Cm from which the hull is built are copies of like elements' compounds, so a missing competing phase is likelier than usual.", "In our tests on oxides, the gap in r²SCAN with a U missed measured ones by 0.5 eV on average, and was about as often too wide as too narrow.", "r²SCAN+U can choose the wrong magnetic order, or give one to a crystal that really has none.", "With a U, an order of the d orbitals can distort a crystal far more than it really does."], "caution": "Some of these results are doubtful; see the notes after them.", "structure": {"cell": {"a": 5.322, "b": 8.799, "c": 10.061, "beta": 91.56}, "sites": [["Mn", "4e", 0, 0.3286, 0.25], ["Cm", "4a", 0, 0, 0], ["Te", "4e", 0, 0.6652, 0.25], ["O", "8f", 0.1304, 0.4962, 0.3562], ["O", "8f", 0.1604, 0.1932, 0.8652], ["O", "8f", 0.192, 0.1752, 0.3509]], "relaxed_in": "r²SCAN+U (U = 1.7 eV on Mn)", "starting_structure": "a guess, made by putting other elements into another crystal's structure, with its cell estimated from like compounds, by learned potentials and a fit to DFT's volumes"}, "values": {"neel_temperature_K": null}, "ground_state": {"method": "r²SCAN+U", "program": "dft", "energy_above_hull_meV_per_atom": 0, "magnetic_order": "antiferromagnetic"}, "notes_on_the_results": {"notes": ["Because of the f moments of Cm, none of the figures below is given as a value.", "They are fitted to E = −Σ J e·e over pairs of unit vectors, so a positive J favours parallel spins. There are 33 couplings, out to 7.7 Å, which take in those of longer bonds. Of the couplings, 4 are too small to tell from none, and taken as none. The fit has no separate term for 3 bonds within that reach, the shortest at 6.50 Å, so their couplings are either missing or taken in by others. The fit misses the energies by 0.01 meV per spin, where those energies span 5.5 meV per spin. The spins are Mn 4.0 and Cm 7.0 μB, by the orders' net moments. Spin–orbit coupling is left out, and the functional describes the f moments of Cm badly, so what follows may be far from the truth.", "The chief couplings in meV, each with the first atom's number of such neighbours and how their spins lie: Mn–Cm −0.39 (1 at 3.83 Å, opposed), −0.36 (1 at 3.83 Å, parallel), +0.98 (1 at 3.91 Å, parallel), +0.97 (1 at 3.91 Å, parallel), −1.75 (1 at 4.01 Å, opposed), −1.74 (1 at 4.01 Å, opposed), +0.31 (1 at 6.42 Å, parallel), +0.24 (1 at 6.42 Å, opposed), +0.04 (1 at 6.50 Å, opposed), −0.03 (1 at 6.61 Å, parallel); Cm–Cm −0.09 (2 at 5.03 Å, opposed), +0.07 (1 at 5.14 Å, parallel), +0.06 (1 at 5.14 Å, opposed), −0.02 (2 at 5.14 Å, half opposed), +0.01 (1 at 5.32 Å, opposed), −0.07 (2 at 7.14 Å, opposed), −0.01 (2 at 7.14 Å, parallel), −0.03 (2 at 7.22 Å, parallel), −0.06 (2 at 7.24 Å, parallel); Mn–Mn −0.04 (2 at 5.14 Å, opposed), −0.02 (2 at 5.14 Å, parallel), +0.39 (2 at 5.32 Å, opposed), +0.04 (1 at 5.79 Å, opposed), +0.03 (1 at 5.79 Å, parallel), +0.03 (2 at 5.87 Å, opposed), +0.18 (1 at 7.66 Å, parallel), −0.13 (1 at 7.66 Å, parallel).", "All of one atom's couplings add up to: Mn +4.70, Cm +5.59 meV. In such a sum each counts as positive where it favours this order. In the model, parallel spins lie 3.3 meV per spin above this order, with the structure held.", "Cooled in UppASD, the model ends in a spiral or canted state, 0.07 meV per spin below this order. That gain is 2.7% of the cooled state's energy. In that state the Mn–Cm pairs at 3.83 Å that are parallel in this order have a mean cosine of −0.12, and the Mn–Cm pairs at 6.42 Å that are opposed in this order have a mean cosine of +0.12.", "In a classical Monte Carlo (UppASD) the cooled state orders at 11 K, against 21 K in mean field. That state isn't the collinear order that was calculated. The Curie–Weiss temperature is −6.2 K for these classical spins.", "With the same couplings, quantum spins that all had one S would have mean-field and Curie–Weiss temperatures (S + 1)/S times as large as these classical ones. But the model's moments differ in size, and if the real spins do too, no such factor holds.", "The remaining notes are on the crystal's structure and ground state.", "The crystal's relaxation began in space group P-31c with 18 atoms in the primitive cell, and didn't keep that symmetry."]}, "run_times": {"this_property": ["r²SCAN+U single point, 57 runs (spin-polarised): from 38 s (36 atoms, 24 k-points) to 22 min (72 atoms, 18 k-points) on 16 vCPUs, summing to 5.0 h.", "UppASD, classical Heisenberg Monte Carlo temperature scan with the model's ground state (8 spins and 94 couplings per cell, supercells of some thousands of spins): 27 s on 16 vCPUs (AMD EPYC).", "Together these used 80 vCPU-hours."]}}